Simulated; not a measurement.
{"formula": "Ag3Ga2Al6", "space_group": "R-3m", "property": "optical response and colour of a metal", "method": {"name": "r²SCAN", "program": "dft", "known_error": "In our tests on 21 metals, its reflectance near 633 nm missed the measured one by 4 percentage points in the median, but by 19 to 28 in copper, TiN and AuAl₂, and in an earlier test by 38 in VN."}, "notes": ["The spectrum is that of independent particles, without local fields or spin–orbit coupling. The free electrons' damping isn't calculated, but taken as 0.1 eV. The transitions between bands are smeared by 0.1 eV, and their lifetimes, which would smooth peaks and dips, are left out.", "A reflectance is a flat surface's at normal incidence, and the colour is that of its mirror reflection in daylight. They and ε are means over polarisations. The film is free-standing and has that mean ε, and the sunlight is AM1.5G. The sphere is far smaller than the wavelength, and a value for a range is a mean over photon energy.", "r²SCAN puts the filled d bands of Ag too high, so any transitions from them begin too low, in a true metal by some tenths of an eV.", "The lowest plasmon is taken as the first energy at which ε₁ rises through zero with an ε₂ under 2, or under 5 if that zero is sharp. The strongest peak of energy loss can lie far higher. Over 8 eV ε₁ often grazes zero, so the plasmon can be many eV wide, and another zero could have counted. Its energy hasn't been tested against measurement."], "structure": {"cell": {"a": 2.922, "c": 73.347}, "sites": [["Ag", "3a", 0, 0, 0], ["Ag", "6c", 0, 0, 0.2727], ["Ga", "6c", 0, 0, 0.4543], ["Al", "6c", 0, 0, 0.0907], ["Al", "6c", 0, 0, 0.1819], ["Al", "6c", 0, 0, 0.3636]], "relaxed_in": "r²SCAN", "starting_structure": "a calculated one from the Alexandria database"}, "values": {"unscreened_plasma_energy_of_free_electrons_eV": 7.3, "least_unscreened_plasma_energy_over_polarisations_eV": 5.7, "polarisation_of_plasmon_and_onset": "across c", "lowest_plasmon_eV": 13.76, "interband_onset_eV": null, "reflectance_percent": {"450 nm": 86, "550 nm": 86, "633 nm": 86, "650 nm": 86}, "permittivity_at_633_nm": {"ε1": -41, "ε2": 28}, "interband_ε2": {"0.5 eV": 230, "0.75 eV": 109, "1 eV": 83, "1.25 eV": 64, "1.5 eV": 47, "2 eV": 26, "3 eV": 7.6, "5 eV": 2.5}, "plasmonic_quality_−ε1/ε2_at_633_nm": 1.5, "colour_CIELAB": {"L*": 94, "a*": 0, "b*": 0, "C*": 0}, "sunlight_absorbed_by_an_opaque_piece_percent": 14, "daylight_through_a_10_nm_film_percent": 10, "width_of_hyperbolic_range_eV": 0.0, "absorption_of_a_small_sphere_in_water_um2_per_um3": {"400 to 700 nm": 4.5, "700 to 1350 nm": 1.1}, "mean_interband_ε2_from_800_to_2500_nm": 94}, "ground_state": {"method": "r²SCAN", "program": "dft", "energy_above_hull_meV_per_atom": 48, "magnetic_order": "none"}, "notes_on_the_results": {"notes": ["The free electrons' plasma energy is 7.30 eV (8.0 across c and 5.7 along c). The plasmon is given for light polarised across c, where the crystal conducts best. With the transitions between bands, the lowest plasmon lies at 13.76 eV, where that polarisation's ε₁ rises through zero and ε₂, with the free electrons' part, is 0.61.", "For light polarised across c, the ε₂ of the transitions between bands is already over 1 at 0.3 eV, the lowest energy that is looked at, so no onset is given. A clear window, in which it stays under 1 just above the plasmon, is looked for only where the plasmon lies under 5 eV.", "At 633 nm, depending on the polarisation, it reflects 87% across c and 84% along c, a contrast of 3 points.", "The absorption of a small sphere of it in water has no strong, clear peak between 0.5 and 5 eV, but rises to 89 μm² per μm³ by 5 eV. The sphere's plasmon needs ε₁ near −3.5 and a small ε₂.", "From 0.98 eV to 1.12 eV, ε₁ is negative for one polarisation and positive for another. But to count as hyperbolic it has to be larger in size than ε₂ in both, and no such range is 0.05 eV wide. Within that stretch it comes nearest at 1.04 eV, where ε is −119 + 81i across c and 4.5 + 94i along c."]}, "run_times": {"this_property": ["r²SCAN single point with independent-particle optics (11 atoms, 484 k-points, 109 bands, k·p interpolation between the k-points): 1.8 min on 4 vCPUs (AMD EPYC)."]}}